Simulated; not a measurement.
{"formula": "NbNi14Sn", "space_group": "P4/mmm", "property": "magnetic ground state among collinear orders", "method": {"name": "r²SCAN", "program": "dft", "known_error": "On metals of V to Ni other than oxides and halides in our tests, it told rightly whether a magnet has a net moment or is an antiferromagnet in 82 of 96, made strong magnets' net moments 14% too large on average, and gave moments to 13 of 22 that have no magnetic order. Its competing phases and elements may have used any of our builds. Put on one zero, their energies agreed within 0.13 meV per atom in nine of ten, but about one magnetic run in fifty ended in another state."}, "notes": ["The moments are spins alone, and a site's is that within a sphere whose radius is about 0.4 of its atom's shortest bond.", "A label such as Ni1 counts that element's sites, in the structure's order.", "The values with spin–orbit coupling rest on a further run, with no atom moved and the spins started along c. All the others leave it out.", "Moments that are too large can reverse the polarisation's sign, as they do in iron.", "In our tests r²SCAN made most magnetic metals' net moments too large, a few by over half. A weak moment can be several times too large, and even a large one may not be real."], "caution": "Some of these results are doubtful; see the notes after them.", "structure": {"cell": {"a": 5.082, "c": 7.086}, "sites": [["Nb", "1a", 0, 0, 0], ["Ni", "1b", 0, 0, 0.5], ["Ni", "1d", 0.5, 0.5, 0.5], ["Ni", "2e", 0, 0.5, 0.5], ["Ni", "2f", 0, 0.5, 0], ["Ni", "8r", 0.2474, 0.2474, 0.2633], ["Sn", "1c", 0.5, 0.5, 0]], "relaxed_in": "r²SCAN", "starting_structure": "a calculated one from the Alexandria database"}, "values": {"magnetic_order": "ferromagnetic", "kind_of_order_is_decided_in_this_method": false, "net_moment_μB_per_formula_unit": 6.24, "magnetisation_T": 0.4, "site_moments_μB": {"Nb": -0.12, "Ni1": 0.95, "Ni2": 0.9, "Ni3": [0.82, 0.74], "Ni4": [0.06, 0.03], "Ni5": 0.45}, "spin_polarisation_at_fermi_level_percent": -61, "with_spin_orbit": {"sizes_of_spin_moments_μB": {"Ni": {"from": 0.02, "to": 0.93}}, "net_spin_moment_μB_per_formula_unit": 6.12}, "without_it_on_the_same_k_points": {"sizes_of_spin_moments_μB": {"Ni": {"from": 0.02, "to": 0.94}}, "net_spin_moment_μB_per_formula_unit": 6.15}}, "ground_state": {"method": "r²SCAN", "program": "dft", "energy_above_hull_meV_per_atom": 53}, "notes_on_the_results": {"notes": ["By their coarse meshes of k-points, the list's energies can be several meV off.", "The polarisation is averaged over about 0.1 eV, and is negative since it favours the minority spin.", "The magnetic order is undecided, since the lowest states are too close to rank with confidence. One of them has opposed spins and no net moment, and the values are for another.", "This is the lowest state found from 21 collinear starts. The list's distances and energies, per magnetic atom, are from rougher runs with fewer k-points, on the structure relaxed from parallel spins. With the two compared states relaxed and with the full k-points, the best other state lies 1.2 meV per magnetic atom higher. The list leaves out further states, from +112 up. The atoms that count as magnetic here are 2/7 of the Ni.", "In its magnetic order, a distortion shifts atoms by up to 0.01 Å, which is averaged out in the structure that is given."]}}